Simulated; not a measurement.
{"formula": "CaCuScS3", "space_group": "Cmcm", "property": "relaxed structure and formation energy", "method": {"name": "r²SCAN", "program": "dft", "known_error": "On compounds other than oxides and halides in our tests, it missed measured formation enthalpies by 0.06 eV per atom and volumes by 1.6% on average. Its competing phases and elements may have used one too. Put on one zero, their energies agreed within 0.13 meV per atom in nine of ten, but about one magnetic run in fifty ended in another state."}, "notes": ["A learned potential took the relaxation's first steps, and DFT finished it. No distortion of lower symmetry was looked for, except any that an order of spins or orbitals brings, so the crystal may be unstable against one.", "The hull is built from a list of measured and predicted phases of these elements, in the same method. Most of those were relaxed by a learned potential and then loosely by DFT, which in a few left the potential's cell as it was.", "In our tests the cohesive energies of 22 transition metals missed by 0.4 eV per atom on average, and a compound carries its elements' errors in proportion.", "A label such as S1 counts that element's sites, in the structure's order.", "r²SCAN puts Cu's and Ag's filled d levels too high, so such a compound's gap is typically 0.6 to 1.1 eV too narrow, and can close."], "caution": "Some of these results are doubtful; see the notes after them.", "values": {"formation_energy_eV_per_atom": -1.814, "energy_above_hull_meV_per_atom": 2, "cohesive_energy_eV_per_atom": 4.96, "band_gap_eV": 1.16, "gap_is_direct": false, "least_direct_gap_eV": 1.33, "density_g_per_cm3": 3.58, "volume_Å3_per_atom": 18.95, "magnetic_order": "none", "dimensions_of_bonding": 3, "is_polar": false, "nearest_neighbours_Å": {"Cu–S": 2.28, "Sc–S": 2.6, "Ca–S": 2.83}, "neighbours": {"Ca": "8 S (2 at 2.83, 4 at 2.95 and 2 at 3.39 Å) and 2 Cu at 3.34 Å", "Cu": "4 S (2 at 2.28 and 2 at 2.31 Å) and 4 Sc at 3.09 Å [CuS₄ tetrahedron]", "Sc": "6 S (4 at 2.60 and 2 at 2.65 Å) and 4 Cu at 3.09 Å [ScS₆ octahedron]", "S1": "2 Cu at 2.31 Å (108° apart), 2 Sc at 2.65 Å and 2 Ca at 2.83 Å", "S2": "1 Cu at 2.28 Å, 2 Sc at 2.60 Å and 3 Ca (2 at 2.95 and 1 at 3.39 Å)"}, "shortest_distances_of_other_pairs_Å": {"Ca–Ca": 3.74, "Cu–Cu": 3.74, "Sc–Sc": 3.74, "Ca–Sc": 3.93}, "lowest_mixture_of_other_formulas": [{"formula": "CuScS2", "space_group": "P3m1", "share_of_atoms": 0.667, "formation_energy_eV_per_atom": -1.493, "structure_is_from": "the Materials Project"}, {"formula": "CaS", "space_group": "Fm-3m", "share_of_atoms": 0.333, "formation_energy_eV_per_atom": -2.461, "structure_is_from": "the Materials Project"}], "energy_above_that_mixture_meV_per_atom": 2}, "structure": {"cell": {"a": 3.741, "b": 12.475, "c": 9.744}, "sites": [["Ca", "4c", 0, 0.2469, 0.25], ["Cu", "4c", 0, 0.5247, 0.25], ["Sc", "4a", 0, 0, 0], ["S", "4c", 0, 0.9166, 0.25], ["S", "8f", 0, 0.364, 0.5645]], "relaxed_in": "r²SCAN", "before_relaxation": {"source": "a calculated one, made by putting other elements into a structure from the Materials Project or the Crystallography Open Database and relaxing it with the learned potential PET-OMat", "space_group": "Cmcm", "cell": {"a": 3.745, "b": 12.543, "c": 9.769}, "sites": [["Ca", "4c", 0, 0.2456, 0.25], ["Cu", "4c", 0, 0.525, 0.25], ["Sc", "4a", 0, 0, 0], ["S", "4c", 0, 0.9162, 0.25], ["S", "8f", 0, 0.3637, 0.564]]}}, "notes_on_the_results": {"notes": ["In a separate calculation of its elastic constants at 0 K, a strain lowered the structure's energy, so it came out mechanically unstable. These values are for it undistorted.", "The formation energy is relative to fcc Ca, fcc Cu, hcp Sc (ferromagnetic in r²SCAN, unlike the real metal; the moments lower it by about 40 meV per atom) and orthorhombic S₈.", "Another structure of this formula, one from OQMD in space group Pnma, lies 1 meV per atom below the crystal, which counts as a tie, and has nearly the same volume.", "No moments survive from a start with parallel spins.", "The band gap is indirect, from Γ to the zone-boundary point k = (0, 1, 0). The least direct gap lies at the zone-boundary point k = (0, 1, 0). Here k is in the reciprocal axes of the conventional cell."]}, "run_times": {"relaxation_and_ground_state": ["The learned potential PET-MAD, first guess at the structure, which DFT may not use (12 atoms): 9 s on 4 vCPUs (Intel Xeon).", "r²SCAN single point, 2 runs (12 atoms): 14 s (48 k-points, spin-polarised) and 17 s (160 k-points) on 4 vCPUs (AMD EPYC).", "r²SCAN relaxation (12 atoms, 48 k-points, 5 steps): 19 s on 4 vCPUs (AMD EPYC).", "r²SCAN single point with band energies (12 atoms, 48 k-points, bands at 82 k-points): 9 s on 16 vCPUs (AMD EPYC).", "r²SCAN single point with band energies (12 atoms, 48 k-points, bands at 17 k-points): 14 s on 4 vCPUs (AMD EPYC).", "Together these used 7.3 vCPU-minutes."]}}